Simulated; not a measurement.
{"formula": "NaBaPaO4", "space_group": "Imma", "property": "electric field gradients and quadrupole couplings", "method": {"name": "r²SCAN", "program": "dft", "known_error": "In our tests on 74 crystals, 83 quadrupole couplings of various elements lay typically 10% from the measured ones, and within 25% four times in five, though small ones can be far off."}, "notes": ["The gradients are for atoms at rest. Vzz is the tensor's principal value of largest size. A coupling is the size of eQVzz/h, for the isotope's tabulated quadrupole moment Q (Stone, IAEA, INDC(NDS)-0833, 2021). A site's number counts its element's sites in the structure's order. The gradients are calculated with harder PAW data than usual, which can change the gradients at elements other than Pa by about a tenth.", "Spin–orbit coupling is left out, which can move the gradients at and beside Pa. In our tests it moved some heavy elements' by next to nothing, and Bi's in Bi₂Se₃ by over half.", "The remaining notes are on the crystal's structure and ground state.", "Few compounds of Pa have been made, so a missing competing phase is likelier than usual.", "Where empty 5f levels set the gap, that in r²SCAN can be far narrower than a hybrid functional's, and we haven't tested it against measurement.", "With spin–orbit coupling a gap in r²SCAN is usually too narrow, so it needn't be nearer the real one than the gap without."], "caution": "Some of these results are doubtful; see the notes after them.", "structure": {"cell": {"a": 7.211, "b": 7.239, "c": 9.854}, "sites": [["Na", "4c", 0.25, 0.25, 0.25], ["Ba", "4e", 0, 0.25, 0.639], ["Pa", "4a", 0, 0, 0], ["O", "8h", 0, 0.0254, 0.2075], ["O", "8i", 0.1921, 0.25, 0.9927]], "relaxed_in": "r²SCAN", "starting_structure": "a calculated one from the Alexandria database"}, "values": {"sites": {"Na": {"Vzz_1e21_V_per_m2": 1.06, "asymmetry": 0.98, "isotope": "23Na", "quadrupole_coupling_size_MHz": 2.66, "highest_NQR_line_MHz": 1.53}, "Ba": {"Vzz_1e21_V_per_m2": -4.97, "asymmetry": 0.23, "isotope": "137Ba", "quadrupole_coupling_size_MHz": 28.4, "highest_NQR_line_MHz": 14.3}, "Pa": {"Vzz_1e21_V_per_m2": 56.7, "asymmetry": 0.7, "Vzz_axis": "along a"}, "O1": {"Vzz_1e21_V_per_m2": 1.51, "asymmetry": 0.78, "isotope": "17O", "quadrupole_coupling_size_MHz": 0.934, "highest_NQR_line_MHz": 0.256}, "O2": {"Vzz_1e21_V_per_m2": -1.75, "asymmetry": 0.0, "isotope": "17O", "quadrupole_coupling_size_MHz": 1.08, "highest_NQR_line_MHz": 0.324}}}, "ground_state": {"method": "r²SCAN", "program": "dft", "energy_above_hull_meV_per_atom": 70, "magnetic_order": "none"}, "notes_on_the_results": {"notes": ["Where the asymmetry is near 1, Vzz's sign and axis say little."]}, "run_times": {"this_property": ["r²SCAN single point with electric field gradients (14 atoms, 144 k-points, 800 eV cutoff): 31 s on 4 vCPUs (AMD EPYC)."]}}